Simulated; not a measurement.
{"formula": "TlO(OH)", "space_group": "Pmn2_1", "property": "Bader charges", "method": {"name": "r²SCAN, with Bader's analysis of the density", "program": "our DFT code", "known_error": "In our tests on over 100 crystals, our DFT code's and VASP's mean charges of an element differed by 0.01 e in the median, and by about 0.3 e at most, in perchlorates, where our DFT code's match a calculation with all the electrons."}, "notes": ["Sites are numbered by element in the order of the structure's list, and are given only where an element's atoms differ by 0.05 e or more.", "A Bader charge is not an oxidation state: in a salt it's usually smaller, and in an alloy it also counts how the atoms share the space.", "Our own script averages the atoms' charges, and gives any maximum of the density on a bond between two like atoms of a non-metal or metalloid to those atoms.", "The values leave out spin–orbit coupling."], "caution": "The crystal's structure or ground state is in some doubt; see the notes after the results.", "structure": {"cell": {"a": 3.448, "b": 4.735, "c": 5.537}, "sites": [["Tl", "2a", 0, 0.2215, 0], ["O", "2a", 0, 0.0297, 0.3699], ["O", "2a", 0, 0.4855, 0.6372], ["H", "2a", 0, 0.316, 0.5261]], "relaxed_in": "r²SCAN", "starting_structure": "a calculated one, made by putting other elements into a structure from the Materials Project or the Crystallography Open Database and relaxing it with the learned potential PET-OMat"}, "values": {"mean_charges_e": {"Tl": 1.65, "O": -1.14, "H": 0.62}, "charges_of_unlike_sites_e": {"O1": -1.1, "O2": -1.17}, "mean_basin_volumes_Å3": {"Tl": 16.0, "O": 13.9, "H": 1.4}}, "ground_state": {"method": "r²SCAN", "program": "our DFT code", "energy_above_hull_meV_per_atom": 0, "magnetic_order": "none"}, "notes_on_the_results": {"notes": ["The remaining notes are on the crystal's structure and ground state.", "In r²SCAN, a gap as narrow as this crystal's is often half the real one, or less."]}, "run_times": {"this_property": ["Our DFT code, r²SCAN single point with Bader charges (8 atoms, 400 k-points): 18 s on 4 vCPUs (Intel Xeon)."]}}